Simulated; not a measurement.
{"formula": "TlHgBr3", "space_group": "P2_1/m", "property": "refractive index and optical absorption", "method": {"name": "r²SCAN+rVV10 by independent particles, moved to HSE06's gap, without excitons, local fields, phonons or spin–orbit coupling", "program": "dft", "known_error": "In our tests on 54 crystals with direct gaps over 1.2 eV, it missed the refractive index measured below the gap by 3% on average, while Abbe numbers were about a quarter too high, and absorption near the edge was often only half the measured."}, "notes": ["Local fields would lower the index and the absorption most for light polarised perpendicular to its layers. In our tests on four layered semiconductors, that index less the one within the layers was 0.2 to 0.6 too high, so a large birefringence may be half the real one, and a small one many times too small or of the wrong sign. If p, d or f levels of Tl and Hg form a band edge, spin–orbit coupling mixes them, which can brighten a weak or forbidden transition, though not one that parity forbids, and can shrink the spread between polarisations.", "The onsets share the error of HSE06's gap. In our tests on 150 semiconductors to which it gave 1 to 4 eV, HSE06 missed the measured gap by 0.3 eV on average, and was up to about 1 eV too narrow in ionic ones.", "In our tests on five halides of Tl or Pb, HSE06's gap with the coupling was 0.4 to 1.0 eV narrower than the measured one.", "Coordinates of k are in the reciprocal axes of the conventional cell.", "The remaining notes are on the crystal's structure and ground state.", "Without spin–orbit coupling, the gap in r²SCAN+rVV10 of a halide of Tl or Pb is typically about 10% too narrow."], "caution": "Some of these results are doubtful; see the notes after them.", "structure": {"cell": {"a": 8.461, "b": 4.592, "c": 8.618, "beta": 100.97}, "sites": [["Tl", "2e", 0.2286, 0.25, 0.329], ["Hg", "2e", 0.346, 0.25, 0.8083], ["Br", "2e", 0.0496, 0.25, 0.8077], ["Br", "2e", 0.6486, 0.25, 0.908], ["Br", "2e", 0.6435, 0.25, 0.4002]], "relaxed_in": "r²SCAN+rVV10", "starting_structure": "a calculated one from the Alexandria database"}, "values": {"refractive_index_at_long_wavelengths": 2.16, "electronic_permittivity": 4.66, "refractive_index_at_589_nm": 2.28, "refractive_index_at_589_nm_by_polarisation": {"along c": 2.16, "along b": 2.27, "perpendicular to the bc plane": 2.39}, "birefringence_at_long_wavelengths": 0.207, "birefringence_at_589_nm": 0.232, "abbe_number": 12, "onset_of_direct_absorption_at_1_per_μm_eV": 3.19, "onset_above_band_gap_eV": 0.31, "onset_of_direct_absorption_at_10_per_μm_eV": 3.5, "direct_absorption_at_589_nm_per_μm": 0, "efficiency_of_an_ideal_solar_cell_0.5_μm_thick_by_direct_absorption_percent": 2.7}, "ground_state": {"method": "r²SCAN+rVV10", "program": "dft", "energy_above_hull_meV_per_atom": 24, "magnetic_order": "none"}, "notes_on_the_results": {"notes": ["Every transition is moved up by 0.61 eV, which makes the least direct gap 3.08 eV, as in HSE06. The band gap in HSE06 is 2.87 eV, and without phonons nothing is absorbed between the two.", "The transition across r²SCAN+rVV10's least direct gap, at the zone-boundary point k = (0, 0, 0.5), is forbidden or nearly so: its Kane energy 2|p|²/m is under 0.01 eV. The first transition at that point whose mean Kane energy is 1 eV or more lies 0.15 eV higher.", "Some polarisation reaches 1 per μm at 3.17 eV, and at 3.43 eV all of them do, a spread of 0.26 eV. The first polarisation lies along b and the last at 20° from a, 90° apart.", "Up to 10 eV, the mean ε₂, smoothed by 0.1 eV, has peaks of 3.1 at 4.1 eV and 8.4 at 6.2 eV.", "Sunlight (AM1.5G) offers 2.6 mA/cm² above the band gap of 2.87 eV, of which a film 500 nm thick on a mirror, with no reflection at its front, absorbs 1.1 by direct transitions. With only the radiative loss of a perfect absorber with that gap, a film's efficiency would be 2.7%.", "Spin–orbit coupling, which is left out, narrows the least direct gap by 0.08 eV, and may move the onsets by as much.", "The remaining notes are on the crystal's structure and ground state.", "The crystal lies 24 meV per atom above another structure of this formula, one built by analogy with a form of TlCdBr₃, in space group Pnma."]}, "run_times": {"this_property": ["HSE06 single point with band energies (10 atoms, 45 k-points, bands at 11 k-points): 18 s on 16 vCPUs (AMD EPYC).", "r²SCAN+rVV10 single point with independent-particle optics (10 atoms, 54 k-points, 111 bands, k·p interpolation between the k-points): 88 s on 4 vCPUs (Intel Xeon).", "r²SCAN+rVV10 single point with independent-particle optics (10 atoms, 54 k-points, 1 k-point for the optics, 21 empty bands): 41 s on 4 vCPUs (Intel Xeon).", "Together these used 13 vCPU-minutes."]}}